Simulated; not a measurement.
{"property": "core-level binding energies and their shifts (XPS)", "surface": "bare NiSi(010), in the setting Pnma, whose b is the shortest axis", "species": "SiH3(NiPr2) ((diisopropylamino)silane), adsorbed whole. Its Si is bonded to 2 Ni and 1 Si of the surface; 2 of its H are each bonded to 1 Ni of the surface; its N is bonded to 1 Si of the surface.", "structure_from": "r²SCAN+rVV10 in our DFT code relaxed it, after a search with a learned potential. It's the lowest structure found in which the adsorbate stays whole, and its reactions, which may lead lower, weren't searched for. In that functional it lies at -1.79 eV from the clean slab and the free adsorbate.", "series": ["Core levels after adsorption of the monoaminosilanes on bare NiSi(010), in the setting Pnma, whose b is the shortest axis, changing the amino group", "Core levels after adsorption of SiH3(NiPr2) on bare silicides and aluminides, changing the compound"], "slab": "The slab was cut from the bulk crystal, with 5 atomic layers. The lowest 2 are held at the bulk's places. Here its cell has 40 Ni, 41 Si, 17 H, 6 C and N in all, on 1.13 nm², which makes 0.89 of the added species per nm². This five-layer slab takes a (1×2) distortion of up to 0.5 Å, which is calculated and not a measured one, and an adsorbate can change it. The clean face is metastable, as a rearranged form of a slab of 80 atoms lies about 0.1 eV lower in r²SCAN+rVV10.", "definition": "A binding energy is the energy that takes one electron out of that atom's core shell, with the other electrons relaxed and the nuclei held, as in the main line of an X-ray photoelectron spectrum (XPS). It counts from the Fermi level. For a shift from a gas, the clean face's work function is added. A shift is this line less the other, so that a positive one is a higher binding energy. Its initial-state part is the change in the depth of the shell's Kohn–Sham level without a hole, and its final-state part is the rest, which is negative where the hole is better screened. Satellites, multiplets and vibrations are left out.", "method": "Plane-wave PAW DFT in VASP 6.6.1, in r²SCAN, RPBE and PBEsol, all on that one structure, with a cutoff of 450 eV, real-space projectors, Gaussian smearing of 0.15 eV, a shifted 3×3 mesh, and the Coulomb kernel cut off across the vacuum. The PAW files are Ni, Si_GW, H, C and N_GW. Each energy is the difference of two self-consistent total energies, with and without the hole (ΔSCF). The hole is spherical and has no spin, and the rest of the core is frozen. The runs have no spin. The electron goes to the Fermi level. Our own classical correction, for a charge and its mirror image with the calculated dipole, takes out the repulsion of the hole's periodic images. Charges are Bader's, from critic2, and count the hole's own. They're only a rough guide to a shift, since a hole makes its atom's basin swell, and the border between two atoms of one element moves easily. So a species' gain of Bader electrons overstates what the hole draws from the slab, most of all where its atom is bonded to the surface. A bond here is a distance within about 0.4 Å of the sum of two covalent radii. For H that is 0.3 Å, but one of the species' that bridges to the surface stays bonded until it's about a fifth further off than in the free molecule.", "scale": "The calculation gives only differences, so each functional is made to match one measured line of each element, which no shift depends on: Si 2p3/2 at 107.1 eV in SiH4 gas (our estimate from the 107.3 eV that Ozaki et al., 2016 give for Si 2p, which we take for the doublet's centre); N 1s at 405.52 eV in NH3 gas (as given by Jana and Herbert, 2023); C 1s at 290.84 eV in CH4 gas (as given by Wang and Chong, 2025); Ni 2p3/2 at 852.8 eV from the Fermi level in NiAl (as given by Hsu et al., 1988).", "known_errors": "Our lab check was on faces of metals, clean and with atoms or small molecules. r²SCAN missed 19 measured shifts of the substrate's own top atoms by 0.07 eV on average, or 20% of their mean size (RPBE by 0.06 eV and PBEsol by 0.06 eV), and by 0.1 at most, and had the right sign in 15 of the 15 of 0.2 eV or more. It missed 34 binding energies by 0.20 eV on average, or 0.05% (RPBE by 0.26 eV and PBEsol by 0.27 eV), and by 0.7 at most. In a change of those from one species or surface to another it missed by 0.29 eV, or 23% of the changes' mean size. That met our own marks. It had no case like this one, with such a species on this sort of substrate, so these values' errors may be larger. The scale of Ni is set in a metallic crystal, and carries over to other materials less well. On such scales r²SCAN's binding energies of gases were off from measurements by -0.1 to +0.1 eV for Sn, -1.2 to -0.3 eV for Ti, -1.1 to -0.3 eV for Cr, +0.3 to +0.4 eV for Fe and +0.2 to +0.9 eV for Co (at most 0.3%), and no other element was tested. A distance between such a line and another element's has that error too, and shifts between like compounds should be surer. On the molecules by which we chose the PAW files, r²SCAN's shifts differed on average from those of all-electron PySCF, whose whole core relaxes, by 0.18 eV for Si (7%; 6 molecules; 0.11 eV in the final-state part alone), 0.04 eV for N (1%; 8 molecules; 0.02 eV in the final-state part alone), 0.05 eV for C (1%; 10 molecules; 0.03 eV in the final-state part alone) and 0.08 eV for Ni (8%; 3 molecules; 0.23 eV in the final-state part alone). In tests on Al, Cu or Ru, a line moved by 0.02 eV on average and 0.07 at most with the holes twice as far apart, at the same coverage (6 holes, in PBEsol); by 0.01 eV on average and 0.02 at most with a finer k-mesh (6 holes, in PBEsol); by 0.04 eV on average and 0.14 at most with a cutoff of 600 eV and exact projectors (6 holes, in r²SCAN). At the top of a tall species the holes' distance moved one by 0.11 eV. No thicker slab of a metal was tested. No shift of a surface species from a free molecule was checked against measurements, and such a one also has the error of the face's vacuum level. The lines are for this coverage, and include the field of the species in the other cells. In three PBEsol tests outside metals, a quarter of the coverage moved a line by 0.14 to 0.37 eV, or 14 to 27% of the species' change to the vacuum level. A line also depends on its structure: bonds 0.02 Å shorter moved one molecule's Hf 4f by 0.22 eV.", "substrate": {"about": "Its own lines are of a hole in a supercell of 96 atoms of the bulk crystal, at the slab's calculated lattice. The scales' crystals have lattices of their own, so even a pure metal's line can differ a little from the one that sets its scale.", "binding_energy_eV": {"Ni 2p3/2": {"r²SCAN": 853.74, "RPBE": 853.68, "PBEsol": 853.66}, "Si 2p3/2": {"r²SCAN": 99.57, "RPBE": 99.68, "PBEsol": 99.77}}, "clean_face's_work_function_eV": {"r²SCAN": 4.72, "RPBE": 4.54, "PBEsol": 4.73}, "work_function_with_the_species_in_r²SCAN_eV": 3.44}, "lines": [{"line": "Si 2p3/2", "atom": "Si1", "which_is": "Si in SiH3(NiPr2), bonded to 3 H and N, and to 2 Ni and Si of the surface", "atoms_like_it_with_itself": 1, "bond_lengths_ang": {"H": [1.48, 1.65, 1.73], "N": [1.84], "surface Ni": [2.19, 2.3], "surface Si": [2.62]}, "height_over_the_clean_face's_outermost_heavy_atom_ang": 2.0, "binding_energy_eV": {"r²SCAN": 100.9, "RPBE": 100.89, "PBEsol": 100.89}, "shifts": [{"from": "the substrate's own line", "eV": {"r²SCAN": 1.33, "RPBE": 1.21, "PBEsol": 1.12}, "initial-state_part_in_r²SCAN_eV": 0.63, "final-state_part_in_r²SCAN_eV": 0.7}, {"from": "free SiH3(NiPr2)'s Si bonded to 3 H and N", "eV": {"r²SCAN": -0.79, "RPBE": -0.92, "PBEsol": -0.76}, "initial-state_part_in_r²SCAN_eV": 2.11, "final-state_part_in_r²SCAN_eV": -2.9}], "in_r²SCAN": {"bader_charge_without_and_with_the_hole_e": [2.27, 1.2], "species'_gain_of_bader_electrons_with_the_hole": 1.05, "correction_for_the_hole's_images_already_included_eV": -0.01}}, {"line": "N 1s", "atom": "N2", "which_is": "N in SiH3(NiPr2), bonded to 2 C and Si, and to Si of the surface", "atoms_like_it_with_itself": 1, "bond_lengths_ang": {"C": [1.52, 1.52], "Si": [1.84], "surface Si": [2.17]}, "height_over_the_clean_face's_outermost_heavy_atom_ang": 2.3, "binding_energy_eV": {"r²SCAN": 399.34, "RPBE": 399.32, "PBEsol": 399.46}, "shifts": [{"from": "free SiH3(NiPr2)'s N bonded to 2 C and Si", "eV": {"r²SCAN": 0.43, "RPBE": 0.27, "PBEsol": 0.38}, "initial-state_part_in_r²SCAN_eV": 3.1, "final-state_part_in_r²SCAN_eV": -2.67}], "in_r²SCAN": {"bader_charge_without_and_with_the_hole_e": [-1.48, -1.31], "species'_gain_of_bader_electrons_with_the_hole": 0.57, "correction_for_the_hole's_images_already_included_eV": -0.04}}, {"line": "C 1s", "atom": "C3", "which_is": "C in SiH3(NiPr2), bonded to H, N and 2 C", "atoms_like_it_with_itself": 2, "bond_lengths_ang": {"H": [1.09], "N": [1.52], "C": [1.52, 1.52]}, "height_over_the_clean_face's_outermost_heavy_atom_ang": 2.8, "binding_energy_eV": {"r²SCAN": 286.21, "RPBE": 286.19, "PBEsol": 286.23}, "shifts": [{"from": "free SiH3(NiPr2)'s C bonded to H, N and 2 C", "eV": {"r²SCAN": -0.43, "RPBE": -0.56, "PBEsol": -0.47}, "initial-state_part_in_r²SCAN_eV": 1.57, "final-state_part_in_r²SCAN_eV": -2.0}], "in_r²SCAN": {"bader_charge_without_and_with_the_hole_e": [0.3, -0.74], "species'_gain_of_bader_electrons_with_the_hole": 0.49, "range_of_the_like_atoms'_initial-state_shifts_from_this_one_eV": [0.0, 0.07], "correction_for_the_hole's_images_already_included_eV": -0.07}}, {"line": "C 1s", "atom": "C4", "which_is": "C in SiH3(NiPr2), bonded to 3 H and C", "atoms_like_it_with_itself": 4, "bond_lengths_ang": {"H": [1.09, 1.09, 1.1], "C": [1.51]}, "height_over_the_clean_face's_outermost_heavy_atom_ang": 2.4, "binding_energy_eV": {"r²SCAN": 284.67, "RPBE": 284.67, "PBEsol": 284.64}, "shifts": [{"from": "free SiH3(NiPr2)'s C bonded to 3 H and C", "eV": {"r²SCAN": -0.91, "RPBE": -1.06, "PBEsol": -0.96}, "initial-state_part_in_r²SCAN_eV": 1.37, "final-state_part_in_r²SCAN_eV": -2.28}], "in_r²SCAN": {"bader_charge_without_and_with_the_hole_e": [-0.03, -1.14], "species'_gain_of_bader_electrons_with_the_hole": 0.43, "range_of_the_like_atoms'_initial-state_shifts_from_this_one_eV": [-0.05, 0.2], "correction_for_the_hole's_images_already_included_eV": -0.04}}, {"line": "Ni 2p3/2", "atom": "Ni5", "which_is": "surface Ni bonded to H and 4 Si, and to Si of the species", "atoms_like_it_with_itself": 1, "bond_lengths_ang": {"H": [1.57], "Si": [2.24, 2.32, 2.36, 2.39], "species Si": [2.19]}, "height_over_the_clean_face's_outermost_heavy_atom_ang": 0.2, "binding_energy_eV": {"r²SCAN": 853.85, "RPBE": 853.78, "PBEsol": 853.76}, "shifts": [{"from": "the substrate's own line", "eV": {"r²SCAN": 0.11, "RPBE": 0.1, "PBEsol": 0.09}, "initial-state_part_in_r²SCAN_eV": 0.0, "final-state_part_in_r²SCAN_eV": 0.11}], "in_r²SCAN": {"bader_charge_without_and_with_the_hole_e": [-0.56, -0.16], "correction_for_the_hole's_images_already_included_eV": 0.0}}, {"line": "Si 2p3/2", "atom": "Si6", "which_is": "surface Si bonded to 4 Ni and Si, and to N and Si of the species", "atoms_like_it_with_itself": 1, "bond_lengths_ang": {"Ni": [2.32, 2.35, 2.37, 2.54], "Si": [2.49], "species N": [2.17], "species Si": [2.62]}, "height_over_the_clean_face's_outermost_heavy_atom_ang": 0.1, "binding_energy_eV": {"r²SCAN": 100.14, "RPBE": 100.18, "PBEsol": 100.3}, "shifts": [{"from": "the substrate's own line", "eV": {"r²SCAN": 0.57, "RPBE": 0.5, "PBEsol": 0.53}, "initial-state_part_in_r²SCAN_eV": 0.69, "final-state_part_in_r²SCAN_eV": -0.12}], "in_r²SCAN": {"bader_charge_without_and_with_the_hole_e": [0.61, -0.13], "correction_for_the_hole's_images_already_included_eV": 0.0}}, {"line": "Ni 2p3/2", "atom": "Ni7", "which_is": "surface Ni bonded to H and 5 Si, and to Si of the species", "atoms_like_it_with_itself": 1, "bond_lengths_ang": {"H": [1.6], "Si": [2.37, 2.4, 2.54, 2.55, 2.6], "species Si": [2.3]}, "height_over_the_clean_face's_outermost_heavy_atom_ang": 0.2, "binding_energy_eV": {"r²SCAN": 853.25, "RPBE": 853.22, "PBEsol": 853.24}, "shifts": [{"from": "the substrate's own line", "eV": {"r²SCAN": -0.49, "RPBE": -0.46, "PBEsol": -0.43}, "initial-state_part_in_r²SCAN_eV": -0.29, "final-state_part_in_r²SCAN_eV": -0.2}], "in_r²SCAN": {"bader_charge_without_and_with_the_hole_e": [-0.17, 0.15], "correction_for_the_hole's_images_already_included_eV": 0.0}}], "agreement_of_the_functionals": {"shifts_whose_sign_they_agree_on": 7, "shifts_whose_sign_they_disagree_on": 0, "other_shifts_within_0.1_eV_of_zero_in_one_or_more": 1, "their_mean_span": "0.12 eV, or 19% of the shifts' mean size"}, "clean_face's_top_atoms'_binding_energies_in_r²SCAN_eV": ["Si bonded to 4 Ni and Si, 0.0 Å deep: 98.99", "Ni bonded to 4 Si, 0.0 Å deep: 852.90", "Si bonded to 5 Ni, 0.0 Å deep: 99.49", "Ni bonded to 5 Si, 0.1 Å deep: 852.82", "Ni bonded to 6 Si, 1.4 Å deep: 853.49", "Si bonded to 6 Ni and Si, 1.7 Å deep: 99.35", "Ni bonded to 6 Si, 2.0 Å deep: 853.55"], "structure": {"about": "In Å, with z along the outward normal. The atoms with lines are numbered, and the rest of the species and the slab's nearest atoms follow.", "cell_ang": [[10.179, 0.0, 0.0], [0.0, 11.095, 0.0], [0.0, 0.0, 22.0]], "atoms": ["Si1 0.00 0.00 0.00", "N2 0.53 1.74 0.33", "C3 -0.58 2.67 0.79", "C4 3.07 1.79 0.45", "Ni5 -1.19 0.18 -1.83", "Si6 0.48 1.80 -1.84", "Ni7 1.30 -0.61 -1.81", "H -0.33 -0.74 1.24", "H 1.53 -0.59 -0.22", "H -1.63 0.46 -0.35", "C -0.12 4.12 0.85", "C -1.23 2.26 2.11", "C 1.76 1.88 1.21", "C 1.79 0.88 2.37", "H 0.44 4.36 1.75", "H 0.49 4.39 -0.02", "H -1.00 4.77 0.83", "H -1.34 2.59 0.01", "H -0.56 2.43 2.96", "H -1.55 1.22 2.11", "H -2.11 2.88 2.26", "H 1.70 2.88 1.63", "H 2.02 -0.13 2.02", "H 0.85 0.84 2.93", "H 2.58 1.17 3.06", "H 3.08 2.49 -0.39", "H 3.89 2.06 1.11", "H 3.27 0.78 0.09", "Si -0.23 -0.70 -3.66", "Ni 3.86 0.26 -2.03", "Ni 1.43 3.36 -3.32", "Si -2.65 1.09 -3.43", "Ni -1.10 2.77 -3.32", "Si 3.21 -2.00 -2.05", "Si -2.00 -2.05 -2.06", "Si 2.31 1.12 -3.38", "Si 3.06 -6.66 -1.98", "Ni 1.48 -2.15 -3.85", "Ni 1.33 -5.29 -2.00", "Si 0.63 -3.11 -1.97", "Ni -3.72 -0.48 -2.11", "Si -2.10 4.43 -2.00", "Si 5.58 1.69 -2.05", "Ni 3.97 2.75 -3.39", "Si 0.52 2.25 -5.17", "Ni -1.21 -4.48 -2.07", "Ni -1.16 0.72 -5.24", "Ni 1.35 0.05 -5.22", "Si -0.18 -6.09 -3.44"]}, "run_times": ["the ground state of a slab in VASP, in PBEsol and then RPBE and then r²SCAN (105 atoms): 1,699 s on 16 vCPUs (AMD EPYC).", "a core hole of a slab in VASP, in PBEsol and then RPBE and then r²SCAN, 7 runs (105 atoms): 1,319 to 1,951 s each on 16 vCPUs (AMD EPYC, Intel Xeon)."]}